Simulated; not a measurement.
{"film": "amorphous In₂O₃", "defect": "one added H", "method": "Plane-wave PAW DFT in VASP 6.6.1, with the potentials In_d, Ga_d_GW, Zn, O and H, at 450 eV, in a periodic amorphous cell of about 72 metal atoms, made self-consistent at the one k-point (¼, ¼, ¼). Each run begins with a rough one in PBEsol, which in a charged cell gives a BRMIX warning, as it starts from neutral atoms. Every run is a single point at a structure that r²SCAN relaxed in our DFT code, in a cell that a learned potential had quenched. A defect's structure is a minimum from a search about one site. It needn't be the lowest there, nor its charge the stable one. The cell has one defect for about 100 O, and a uniform background cancels any charge. Its O are matched to the perfect film's by the least movement, which also names any vacant site, and a distance from the defect is from the nearest of that site and its H. r²SCAN and LAK are meta-GGAs, and HSE06 is a screened hybrid. A quadrupole coupling, as NMR sees it, is C_Q = eQV_zz/h, where V_zz is the largest principal value in size of the electric field gradient at the nucleus, with the atoms at rest and no spin. η is that tensor's asymmetry, from 0 to 1, and near 1 the sign of C_Q means little. Q is 2.85783 for ²H, −25.58 for ¹⁷O, 772 for ¹¹⁵In, 107 for ⁷¹Ga and 122 for ⁶⁷Zn, in mb (Pyykkö, Mol. Phys. 116, 1328, 2018), the last good to 8%. The cores are frozen, so their polarisation is left out. The atoms described are any H, any hydroxyl's O, the nearest metal to any H on metal and, where electrons are trapped, the nearby metal or pair of metals whose spheres gain most s electrons in r²SCAN. Beside an H, those must also match the metals that hold the electrons in our DFT code. If that leaves no O or no metal, the most changed one is added, which is that within 4 Å whose 1s level the defect moves most, up or down. In, Ga and Zn count as bonded to O within 2.65, 2.35 and 2.5 Å, and to H within 2.45, 2.2 and 2.25, and H to O within 1.3.", "film's_making": "The film is modelled by 7 cubic, periodic and stoichiometric cells of 180 atoms, with no surface and no hydrogen of their own. A learned potential cooled each from a melt, at 30 K/ps from 1,900 to 700 K, at no pressure. Most compositions were cooled more slowly, but those like this one then tend to crystallise. 5 more of this film's cells were dropped for beginning to crystallise. r²SCAN relaxed the cells to zero pressure, though a cube keeps a shear stress of about 1 GPa, and aged them: it put a vacancy (neutral, and +2) or a proton at each O, or a hydride beside each metal atom, relaxed, undid that and relaxed again, and kept any form that was over 0.04 eV lower with no O–O or metal–metal bond. A wider search can still find lower ones. A sputtered or ALD film isn't made so, and its structure may differ.", "known_errors": "Against PySCF's r²SCAN with all electrons in 11 small molecules, the gradients at In, Ga and Zn were on average 10 to 12% too small with the usual potentials, and 2 to 4% with semicore ones, which free the next s and p shells. With either they were about 4% too small at O, and 3% too large at H. In four cells of amorphous InGaZnO₄, semicore potentials raised In's by 10%, Ga's by 9% and Zn's by 4%. No value here is corrected for that. In five defects' cells with the usual potentials, a cutoff of 600 eV or four k-points moved an element's in r²SCAN by under 1% on average. No larger cell was tried, and no second code has repeated a film.", "lab_check": "Against seven measured couplings of Zn, Ga and O in crystalline oxides and hydroxides, r²SCAN's median miss was 20%, which misses our bar of 15%, LAK's 20% and HSE06's 18%. r²SCAN's were 20 to 26% too small at three Ga, 43% at the one Zn, and up to 17% too large at three O. With semicore potentials, which we tried afterwards, its median miss was 18%. We found none at In or H, or in a film.", "series": "Quadrupole couplings: added H atoms in amorphous In₂O₃", "cell": {"name": "cell 5, site 174", "atoms_with_no_defect": "In72 O108", "side_Å": 13.43, "film's_density_g/cm³": 6.77}, "charge": "−1", "hydrogen_is": "H on metal", "atoms_within_4_Å_of_the_defect_or_described_below,_by_their_numbers_in_this_cell,_xyz_in_Å": "H 180: 0.00 0.00 0.00; In 67: 0.12 -0.19 -1.80; In 22: -1.92 0.51 0.36; O 174: 1.87 -0.16 1.44; O 121: -0.63 1.69 1.70; O 92: -1.94 -0.83 -1.49; O 108: 0.65 -2.38 -0.97; O 163: -1.29 2.08 -1.04; O 131: 1.63 1.70 -1.46; In 57: 0.31 2.87 0.10; In 60: 2.00 -2.19 0.84; In 54: 0.61 0.66 3.00; O 109: -2.50 -0.71 1.97; In 41: 3.09 1.16 0.02; O 91: 1.60 -0.71 -3.24; O 120: 2.27 2.86 1.03; O 171: -0.80 0.35 -3.73", "about_this_form": ["This form came from a search for H on metal, which usually isn't the lowest at this charge: in r²SCAN a hydroxyl beside a metal–metal bond is often lower.", "The film doesn't go back once this defect is undone, so its changes include a lasting rearrangement."], "nuclei": [{"nucleus": "²H of atom 180", "is": "an H on metal", "neighbours_(and_how_many_O_each_metal_has)": "In at 1.81 Å (5 O), In at 2.02 Å (5 O); nearest O at 2.37 and 2.48 Å", "C_Q_MHz": {"r²SCAN": 0.041, "LAK": 0.042, "HSE06": 0.042}, "η": {"r²SCAN": 0.55, "LAK": 0.57, "HSE06": 0.55}}, {"nucleus": "¹⁷O of atom 163", "is": "the most changed O within 4 Å", "neighbours_(and_how_many_O_each_metal_has)": "In at 2.07 Å (5 O), In at 2.12 Å (6 O), In at 2.20 Å (5 O)", "from_the_defect_Å": 2.66, "in_the_perfect_film": "In at 2.12 Å (6 O), In at 2.13 Å (5 O), In at 2.25 Å (5 O), In at 2.45 Å (6 O)", "moved_from_there_Å": 0.14, "in_the_perfect_film_in_r²SCAN": {"C_Q_MHz": -3.06, "η": 0.62}, "C_Q_MHz": {"r²SCAN": 2.93, "LAK": 2.65, "HSE06": 3.2}, "η": {"r²SCAN": 0.95, "LAK": 0.99, "HSE06": 0.93}}, {"nucleus": "¹¹⁵In of atom 67", "is": "the nearest metal to an H on metal", "neighbours": "O at 2.13, 2.18, 2.22, 2.40 and 2.44 Å; H at 1.81 Å; nearest metal In at 3.05 Å", "from_the_defect_Å": 1.81, "in_the_perfect_film": "O at 2.14, 2.18, 2.18, 2.20, 2.29 and 2.45 Å; nearest metal In at 3.21 Å", "moved_from_there_Å": 0.29, "in_the_perfect_film_in_r²SCAN": {"C_Q_MHz": 255, "η": 0.38}, "C_Q_MHz": {"r²SCAN": -324, "LAK": -325, "HSE06": -341}, "η": {"r²SCAN": 0.85, "LAK": 0.83, "HSE06": 0.83}}], "other_atoms_within_4_Å": {"columns": "the atom (and its neighbours), its distance from the defect in Å, C_Q in MHz in the perfect film in r²SCAN, the same here in r²SCAN, LAK and HSE06, and η here in r²SCAN", "rows": ["In 22 (5 O and 1 H, was 5 O) 2.02 245 224 221 233 0.34", "O 174 (In4, was In3) 2.37 4.01 3.62 3.52 3.75 0.53", "O 121 (In4, was In3) 2.48 4.37 -1.92 -1.82 -2.01 0.19", "O 92 (In4) 2.58 2.45 1.78 1.71 1.87 0.37", "O 108 (In4, was In3) 2.65 2.96 1.96 1.90 2.04 0.70", "O 131 (In5) 2.77 -1.54 -1.19 -1.17 -1.20 0.92", "In 57 (6 O) 2.89 -153 127 126 134 0.92", "In 60 (5 O) 3.08 274 275 270 288 0.71", "In 54 (5 O) 3.13 -259 195 192 206 0.65", "O 109 (In3) 3.26 3.31 3.75 3.39 4.02 0.78", "In 41 (6 O) 3.30 -89 167 165 175 0.86", "O 91 (In4) 3.69 1.53 1.53 1.46 1.56 0.82", "O 120 (In3) 3.79 -2.95 -3.39 -3.20 -3.58 0.81", "O 171 (In4) 3.84 -1.85 1.23 1.14 1.32 0.57"]}, "run_times": ["r²SCAN ground state, with core levels and field gradients, in VASP, 2 runs (180 to 181 atoms): 586 to 911 s each on 16 vCPUs (AMD EPYC, Intel Xeon).", "LAK ground state, with core levels and field gradients, in VASP (181 atoms): 888 s on 16 vCPUs (AMD EPYC).", "HSE06 ground state, with core levels and field gradients, in VASP (181 atoms): 4,171 s on 16 vCPUs (AMD EPYC)."]}